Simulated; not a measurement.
{"material": "Sc₂Pt on ZnTe(001)", "family": "metallic compounds on III–V and II–VI semiconductors", "design": {"semiconductor": "ZnTe", "face": "(001)", "contact": "Sc2Pt"}, "name": "Sc₂Pt on ZnTe(001)", "semiconductor": "ZnTe", "semiconductor_face": "(001)", "contact": "Sc2Pt", "contact_structure": "relaxed from COD 2106085", "contact_space_group": "Pnma", "spin": "none, so any magnetic order is left out", "terminating_element": null, "segregated_element": null, "method": "Periodic cells of alternating semiconductor and contact, each with two interfaces and its own orientation of the contact, which takes the strain. The learned potential PET-MAD chose each cell's endings and arrangement. Our DFT code then relaxed all but the semiconductor's middle in r²SCAN (PAW, 480 eV). A barrier joins r²SCAN's Fermi level to the bulk's HSE06 band edges through the electrostatic potential in that middle, with spin–orbit coupling in the valence edge. It and the interface energy are means of the cell's two interfaces. The interface energy is against the bulk semiconductor and the strained contact, whose strain energy is the learned potential's, at the chemical potentials given, which are in the middle of any range that is left free, and against the pure element for any added atoms. That with no reservoir has each cell at the potentials that favour it least, of those that the two crystals allow. A relaxation has settled once its forces are under 0.12 eV/Å and the next step promises under 0.03 eV, or once they are under 0.35 eV/Å and two steps have gained under 0.03 eV.", "check_against_measurements": {"summary": "This method failed its comparison with measurements on such contacts. Against 47 published barriers of cleanly laid contacts on III–V crystals, nearly all pure metals and two on an antimony-covered face, it was 0.30 eV off (root mean square), and 0.19 eV too low on average. The difference between two contacts on one crystal was 0.22 eV off, which is worse than the 0.17 eV of predicting none, though the difference between two semiconductors under one metal did beat that. These compounds, the ordered alloys and interface energies are unchecked. So these values are this method's, and aren't known to be a real contact's.", "properties": {}}, "notes": ["every interface is clean and at 0 K; the search lets the outer 3 to 4 Å of each crystal mix, which for a reactive metal can take up most or all of the contact, as that may be only 11 Å thick", "the search is short and can miss the lowest arrangement, and the barriers have no image lowering or band bending", "the k-mesh is shifted to leave out the zone's centre, so states at a band's very edge aren't sampled; a negative barrier means that the Fermi level lies in the band, and its size is rough", "VASP supplied the band edges' small steps from the k-mesh to the true extrema, and the spin–orbit shift", "the comparison with measurements above has no II–VI crystal; in a separate one, electron barriers on ZnS, ZnTe and CdTe were nearly 0.4 eV too low"], "caution": "Some of these results are doubtful; see the notes after them.", "electron_barrier_eV": 0.57, "hole_barrier_eV": 1.39, "hse06_band_gap_eV": 1.96, "interface_energy_J_per_m2": 0.01, "interface_energy_with_no_reservoir_J_per_m2": 0.38, "values_are": "means over the cells", "cells_without_a_result": 0, "barrier_standard_error_eV": 0.1, "barrier_standard_error_is": "from the 0.14 eV by which such a contact's cells usually scatter", "chemical_potentials_against_the_elements_eV": {"Zn": -0.57, "Te": -0.57, "Sc": -0.81, "Pt": -1.61}, "cells": [{"contact_face": "(100)", "contact_strains_percent": [5.2, -3.8], "area_angstrom2": 74.8, "formula": "Pt20Sc40Te34Zn28", "electron_barrier_eV": 0.58, "hole_barrier_eV": 1.38, "interface_energy_J_per_m2": -0.02, "rough_electron_barriers_at_the_semiconductors_upper_and_lower_faces_from_the_field_in_its_middle_eV": [0.66, 0.5], "k_mesh": [4, 4, 1], "largest_force_eV_per_angstrom": 0.085, "relaxation_settled": true, "thickest_mixed_layer_angstrom": 1.5, "contact_atoms": 60, "contact_atoms_over_3.6_angstrom_from_the_semiconductors": 42, "structure_from_the_learned_potential": {"lattice_angstrom": [[8.647, 0.0, 0.0], [0.0, 8.647, 0.0], [2.388, 4.306, 40.705]], "species": ["Sc", "Sc", "Sc", "Sc", "Pt", "Pt", "Pt", "Pt", "Sc", "Sc", "Sc", "Sc", "Sc", "Sc", "Te", "Te", "Te", "Te", "Zn", "Zn", "Zn", "Zn", "Te", "Te", "Te", "Te", "Zn", "Zn", "Zn", "Zn", "Te", "Te", "Te", "Te", "Zn", "Zn", "Zn", "Zn", "Te", "Te", "Te", "Te", "Zn", "Zn", "Zn", "Zn", "Te", "Te", "Te", "Te", "Zn", "Zn", "Zn", "Zn", "Te", "Te", "Te", "Te", "Zn", "Zn", "Zn", "Zn", "Te", "Te", "Te", "Te", "Zn", "Zn", "Zn", "Zn", "Te", "Te", "Te", "Te", "Sc", "Sc", "Te", "Te", "Pt", "Pt", "Pt", "Pt", "Sc", "Sc", "Sc", "Sc", "Sc", "Sc", "Sc", "Sc", "Pt", "Pt", "Pt", "Pt", "Sc", "Sc", "Sc", "Sc", "Sc", "Sc", "Sc", "Sc", "Pt", "Pt", "Pt", "Pt", "Sc", "Sc", "Sc", "Sc", "Sc", "Sc", "Sc", "Sc", "Pt", "Pt", "Pt", "Pt", "Sc", "Sc", "Sc", "Sc"], "cartesian_positions_angstrom": [[7.09, 8.65, -14.902], [7.09, 4.326, -14.902], [2.03, 4.33, -14.211], [2.031, 8.654, -14.21], [4.703, 8.65, -13.419], [4.701, 4.326, -13.418], [0.493, 2.166, -13.332], [0.493, 6.49, -13.332], [6.217, 2.167, -12.466], [6.217, 6.492, -12.466], [2.855, 2.17, -11.934], [2.855, 6.49, -11.934], [0.015, 4.329, -11.822], [0.015, 8.653, -11.822], [6.386, 4.325, -10.108], [6.387, 8.649, -10.107], [2.218, 0.004, -9.916], [2.217, 4.328, -9.914], [8.548, 0.002, -8.439], [8.546, 4.325, -8.439], [4.388, 4.326, -8.34], [4.388, 8.649, -8.34], [4.334, 6.488, -6.883], [4.334, 2.164, -6.883], [-0.011, 6.488, -6.919], [-0.011, 2.164, -6.919], [6.486, 2.162, -5.35], [6.486, 6.486, -5.35], [2.162, 2.162, -5.35], [2.162, 6.486, -5.35], [6.486, 4.324, -3.822], [6.486, 8.647, -3.822], [2.162, 4.324, -3.822], [2.162, 8.647, -3.822], [0.0, 0.0, -2.293], [0.0, 4.324, -2.293], [4.324, 0.0, -2.293], [4.324, 4.324, -2.293], [0.0, 2.162, -0.764], [0.0, 6.486, -0.764], [4.324, 2.162, -0.764], [4.324, 6.486, -0.764], [2.162, 6.486, 0.764], [2.162, 2.162, 0.764], [6.486, 6.486, 0.764], [6.486, 2.162, 0.764], [2.162, 8.647, 2.293], [2.162, 4.324, 2.293], [6.486, 8.647, 2.293], [6.486, 4.324, 2.293], [4.324, 4.324, 3.822], [4.324, 0.0, 3.822], [8.647, 4.324, 3.822], [8.647, 0.0, 3.822], [4.324, 6.486, 5.35], [4.324, 2.162, 5.35], [8.647, 6.486, 5.35], [8.647, 2.162, 5.35], [6.485, 2.159, 6.872], [6.485, 6.482, 6.872], [2.162, 2.162, 6.839], [2.162, 6.484, 6.839], [2.169, 4.322, 8.37], [2.163, 8.646, 8.369], [6.476, 4.32, 8.438], [6.472, 8.644, 8.436], [0.015, 8.642, 9.889], [0.022, 4.318, 9.889], [4.291, -0.002, 9.923], [4.298, 4.322, 9.928], [0.136, 6.479, 11.491], [0.136, 2.156, 11.491], [4.34, 6.489, 11.56], [4.34, 2.159, 11.56], [2.233, -0.002, 12.365], [2.253, 4.321, 12.381], [6.948, 4.317, 13.996], [6.955, 8.64, 14.01], [4.322, 8.636, 14.137], [2.619, 2.149, 14.15], [2.619, 6.479, 14.15], [4.32, 4.312, 14.19], [0.081, 2.159, 14.577], [0.081, 6.476, 14.577], [5.083, 6.49, 15.594], [5.083, 2.133, 15.594], [2.175, 8.642, 15.835], [2.163, 4.318, 15.843], [7.303, 4.313, 16.842], [7.316, 8.636, 16.857], [4.476, 8.634, 17.423], [4.474, 4.311, 17.417], [0.192, 6.47, 17.384], [0.192, 2.153, 17.384], [2.974, 6.476, 18.126], [2.973, 2.153, 18.126], [6.514, 6.471, 18.992], [6.514, 2.153, 18.992], [0.876, 8.636, 19.096], [0.868, 4.312, 19.093], [4.416, 8.636, 20.071], [4.413, 4.313, 20.066], [7.215, 8.636, 20.622], [7.212, 4.312, 20.627], [2.875, 6.474, 20.79], [2.875, 2.15, 20.79], [0.079, 6.474, 21.36], [0.079, 2.15, 21.36], [5.219, 6.471, 22.304], [5.219, 2.15, 22.304], [2.178, 8.636, 22.397], [2.178, 4.312, 22.396], [7.339, 8.636, 23.326], [7.341, 4.312, 23.329], [4.525, 8.635, 23.87], [4.524, 4.311, 23.872], [0.206, 6.473, 24.05], [0.206, 2.148, 24.05], [2.958, 6.474, 24.628], [2.958, 2.151, 24.628], [6.605, 6.475, 25.635], [6.605, 2.151, 25.635]]}, "structure_relaxed_in_r2scan": {"lattice_angstrom": [[8.647, 0.0, 0.0], [0.0, 8.647, 0.0], [2.364, 4.309, 40.687]], "species": ["Sc", "Sc", "Sc", "Sc", "Pt", "Pt", "Pt", "Pt", "Sc", "Sc", "Sc", "Sc", "Sc", "Sc", "Te", "Te", "Te", "Te", "Zn", "Zn", "Zn", "Zn", "Te", "Te", "Te", "Te", "Zn", "Zn", "Zn", "Zn", "Te", "Te", "Te", "Te", "Zn", "Zn", "Zn", "Zn", "Te", "Te", "Te", "Te", "Zn", "Zn", "Zn", "Zn", "Te", "Te", "Te", "Te", "Zn", "Zn", "Zn", "Zn", "Te", "Te", "Te", "Te", "Zn", "Zn", "Zn", "Zn", "Te", "Te", "Te", "Te", "Zn", "Zn", "Zn", "Zn", "Te", "Te", "Te", "Te", "Sc", "Sc", "Te", "Te", "Pt", "Pt", "Pt", "Pt", "Sc", "Sc", "Sc", "Sc", "Sc", "Sc", "Sc", "Sc", "Pt", "Pt", "Pt", "Pt", "Sc", "Sc", "Sc", "Sc", "Sc", "Sc", "Sc", "Sc", "Pt", "Pt", "Pt", "Pt", "Sc", "Sc", "Sc", "Sc", "Sc", "Sc", "Sc", "Sc", "Pt", "Pt", "Pt", "Pt", "Sc", "Sc", "Sc", "Sc"], "cartesian_positions_angstrom": [[7.122, 8.652, -14.911], [7.121, 4.328, -14.912], [2.076, 4.328, -14.209], [2.076, 8.652, -14.209], [4.704, 8.651, -13.343], [4.703, 4.327, -13.342], [0.492, 2.166, -13.324], [0.492, 6.49, -13.324], [6.244, 2.166, -12.467], [6.244, 6.49, -12.467], [2.852, 2.167, -11.958], [2.852, 6.49, -11.958], [-0.018, 4.328, -11.898], [-0.018, 8.652, -11.898], [6.39, 4.327, -10.08], [6.39, 8.651, -10.08], [2.202, 0.003, -9.907], [2.202, 4.327, -9.906], [8.554, 0.001, -8.453], [8.553, 4.325, -8.452], [4.368, 4.325, -8.354], [4.369, 8.649, -8.354], [4.334, 6.487, -6.861], [4.334, 2.163, -6.861], [-0.013, 6.487, -6.9], [-0.013, 2.163, -6.9], [6.486, 2.162, -5.35], [6.486, 6.486, -5.35], [2.162, 2.162, -5.35], [2.162, 6.486, -5.35], [6.486, 4.324, -3.822], [6.486, 8.647, -3.822], [2.162, 4.324, -3.822], [2.162, 8.647, -3.822], [0.0, 0.0, -2.293], [0.0, 4.324, -2.293], [4.324, 0.0, -2.293], [4.324, 4.324, -2.293], [0.0, 2.162, -0.764], [0.0, 6.486, -0.764], [4.324, 2.162, -0.764], [4.324, 6.486, -0.764], [2.162, 6.486, 0.764], [2.162, 2.162, 0.764], [6.486, 6.486, 0.764], [6.486, 2.162, 0.764], [2.162, 8.647, 2.293], [2.162, 4.324, 2.293], [6.486, 8.647, 2.293], [6.486, 4.324, 2.293], [4.324, 4.324, 3.822], [4.324, 0.0, 3.822], [8.647, 4.324, 3.822], [8.647, 0.0, 3.822], [4.324, 6.486, 5.35], [4.324, 2.162, 5.35], [8.647, 6.486, 5.35], [8.647, 2.162, 5.35], [6.485, 2.162, 6.9], [6.485, 6.485, 6.9], [2.164, 2.163, 6.851], [2.164, 6.485, 6.851], [2.181, 4.324, 8.342], [2.177, 8.647, 8.34], [6.479, 4.324, 8.442], [6.477, 8.647, 8.441], [0.039, 8.644, 9.888], [0.043, 4.321, 9.888], [4.291, -0.0, 9.947], [4.295, 4.323, 9.951], [0.138, 6.482, 11.466], [0.138, 2.159, 11.466], [4.342, 6.488, 11.575], [4.342, 2.16, 11.575], [2.195, -0.006, 12.456], [2.207, 4.318, 12.467], [6.964, 4.318, 13.983], [6.963, 8.642, 13.989], [4.319, 8.638, 14.173], [2.614, 2.152, 14.168], [2.614, 6.478, 14.168], [4.321, 4.314, 14.204], [0.078, 2.154, 14.661], [0.078, 6.48, 14.661], [5.132, 6.482, 15.644], [5.132, 2.145, 15.644], [2.182, 8.64, 15.893], [2.177, 4.317, 15.899], [7.321, 4.316, 16.867], [7.326, 8.639, 16.873], [4.498, 8.639, 17.399], [4.495, 4.315, 17.398], [0.228, 6.476, 17.384], [0.228, 2.156, 17.384], [2.972, 6.476, 18.156], [2.971, 2.154, 18.155], [6.495, 6.476, 18.978], [6.495, 2.154, 18.978], [0.846, 8.639, 19.119], [0.842, 4.315, 19.118], [4.362, 8.638, 20.046], [4.361, 4.315, 20.046], [7.133, 8.638, 20.631], [7.131, 4.315, 20.633], [2.809, 6.477, 20.79], [2.809, 2.152, 20.79], [0.022, 6.477, 21.341], [0.022, 2.152, 21.341], [5.198, 6.476, 22.292], [5.198, 2.152, 22.292], [2.173, 8.638, 22.403], [2.172, 4.314, 22.403], [7.367, 8.638, 23.32], [7.367, 4.314, 23.321], [4.562, 8.637, 23.87], [4.562, 4.314, 23.87], [0.27, 6.476, 24.027], [0.27, 2.152, 24.027], [3.002, 6.475, 24.638], [3.002, 2.152, 24.638], [6.667, 6.476, 25.658], [6.667, 2.152, 25.658]]}}, {"contact_face": "(001)", "contact_strains_percent": [-1.8, -3.8], "area_angstrom2": 112.2, "formula": "Pt24Sc48Te51Zn42", "electron_barrier_eV": 0.55, "hole_barrier_eV": 1.41, "interface_energy_J_per_m2": 0.05, "rough_electron_barriers_at_the_semiconductors_upper_and_lower_faces_from_the_field_in_its_middle_eV": [0.67, 0.44], "k_mesh": [4, 2, 1], "largest_force_eV_per_angstrom": 0.054, "relaxation_settled": true, "thickest_mixed_layer_angstrom": 0.4, "contact_atoms": 72, "contact_atoms_over_3.6_angstrom_from_the_semiconductors": 45, "structure_from_the_learned_potential": {"lattice_angstrom": [[8.647, 0.0, 0.0], [0.0, 12.971, 0.0], [-0.014, 6.035, 37.01]], "species": ["Sc", "Sc", "Sc", "Sc", "Pt", "Pt", "Sc", "Sc", "Pt", "Pt", "Sc", "Sc", "Pt", "Pt", "Pt", "Pt", "Sc", "Sc", "Sc", "Sc", "Sc", "Sc", "Te", "Te", "Sc", "Sc", "Te", "Te", "Te", "Te", "Te", "Te", "Zn", "Zn", "Zn", "Zn", "Zn", "Zn", "Te", "Te", "Te", "Te", "Te", "Te", "Zn", "Zn", "Zn", "Zn", "Zn", "Zn", "Te", "Te", "Te", "Te", "Te", "Te", "Zn", "Zn", "Zn", "Zn", "Zn", "Zn", "Te", "Te", "Te", "Te", "Te", "Te", "Zn", "Zn", "Zn", "Zn", "Zn", "Zn", "Te", "Te", "Te", "Te", "Te", "Te", "Zn", "Zn", "Zn", "Zn", "Zn", "Zn", "Te", "Te", "Te", "Te", "Te", "Te", "Zn", "Zn", "Zn", "Zn", "Zn", "Zn", "Te", "Te", "Te", "Te", "Te", "Te", "Zn", "Zn", "Zn", "Zn", "Zn", "Zn", "Te", "Te", "Te", "Te", "Te", "Te", "Sc", "Sc", "Te", "Sc", "Sc", "Sc", "Sc", "Sc", "Sc", "Pt", "Pt", "Pt", "Pt", "Pt", "Pt", "Pt", "Pt", "Sc", "Sc", "Sc", "Sc", "Sc", "Sc", "Sc", "Sc", "Sc", "Sc", "Sc", "Sc", "Pt", "Pt", "Pt", "Pt", "Sc", "Sc", "Sc", "Sc", "Sc", "Sc", "Sc", "Sc", "Pt", "Pt", "Pt", "Pt", "Sc", "Sc", "Sc", "Sc"], "cartesian_positions_angstrom": [[6.496, 10.928, -15.2], [2.165, 10.926, -15.201], [6.489, 4.561, -14.954], [2.169, 4.571, -14.945], [8.654, 12.437, -14.452], [4.323, 12.423, -14.44], [0.018, 2.143, -14.414], [4.313, 2.133, -14.414], [4.328, 6.192, -14.172], [8.647, 6.19, -14.172], [4.329, 8.858, -14.108], [0.004, 8.852, -14.105], [6.487, 2.765, -13.022], [2.165, 2.792, -12.99], [6.487, 9.795, -12.86], [2.163, 9.792, -12.861], [6.492, 0.003, -12.757], [2.166, 0.014, -12.751], [6.49, 6.999, -12.518], [2.169, 6.993, -12.516], [4.345, 4.416, -12.169], [8.636, 4.418, -12.168], [8.644, 1.679, -11.438], [4.336, 1.677, -11.437], [4.324, 10.614, -11.206], [0.005, 10.61, -11.203], [2.165, 4.907, -10.126], [6.488, 4.927, -10.109], [6.48, 8.662, -10.061], [2.158, 8.657, -10.06], [2.165, 12.427, -9.831], [6.49, 12.423, -9.83], [0.002, 4.408, -8.516], [4.322, 4.408, -8.515], [4.322, 8.663, -8.389], [-0.002, 8.663, -8.39], [4.326, 12.89, -8.294], [0.002, 12.891, -8.293], [4.325, 2.208, -7.002], [4.323, 6.505, -6.901], [4.324, 10.751, -6.8], [0.001, 2.208, -7.001], [0.001, 6.504, -6.901], [8.648, 10.751, -6.8], [6.486, 10.809, -5.35], [6.486, 2.162, -5.35], [6.486, 6.486, -5.35], [2.162, 10.809, -5.35], [2.162, 2.162, -5.35], [2.162, 6.486, -5.35], [6.486, 12.971, -3.822], [6.486, 4.324, -3.822], [6.486, 8.647, -3.822], [2.162, 12.971, -3.822], [2.162, 4.324, -3.822], [2.162, 8.647, -3.822], [0.0, 8.647, -2.293], [0.0, 0.0, -2.293], [0.0, 4.324, -2.293], [4.324, 8.647, -2.293], [4.324, 0.0, -2.293], [4.324, 4.324, -2.293], [0.0, 10.809, -0.764], [0.0, 2.162, -0.764], [0.0, 6.486, -0.764], [4.324, 10.809, -0.764], [4.324, 2.162, -0.764], [4.324, 6.486, -0.764], [2.162, 6.486, 0.764], [2.162, 10.809, 0.764], [2.162, 2.162, 0.764], [6.486, 6.486, 0.764], [6.486, 10.809, 0.764], [6.486, 2.162, 0.764], [2.162, 8.647, 2.293], [2.162, 12.971, 2.293], [2.162, 4.324, 2.293], [6.486, 8.647, 2.293], [6.486, 12.971, 2.293], [6.486, 4.324, 2.293], [4.324, 4.324, 3.822], [4.324, 8.647, 3.822], [4.324, 0.0, 3.822], [8.647, 4.324, 3.822], [8.647, 8.647, 3.822], [8.647, 0.0, 3.822], [4.324, 6.486, 5.35], [4.324, 10.809, 5.35], [4.324, 2.162, 5.35], [8.647, 6.486, 5.35], [8.647, 10.809, 5.35], [8.647, 2.162, 5.35], [6.486, 2.099, 6.866], [6.486, 6.549, 6.794], [6.486, 10.809, 6.879], [2.162, 2.093, 6.883], [2.162, 6.532, 6.823], [2.162, 10.824, 6.9], [6.48, 4.375, 8.248], [2.157, 4.351, 8.31], [6.488, 8.618, 8.396], [2.163, 8.624, 8.419], [6.486, 12.939, 8.499], [2.16, 12.956, 8.559], [8.615, 4.446, 9.726], [4.342, 4.438, 9.73], [4.337, 8.552, 9.903], [8.637, 8.558, 9.906], [4.352, 12.945, 10.086], [8.618, 12.948, 10.09], [4.5, 2.436, 11.389], [8.472, 2.442, 11.39], [-0.003, 6.377, 11.577], [4.316, 6.373, 11.578], [4.373, 10.562, 11.624], [8.582, 10.565, 11.634], [2.152, 4.493, 12.771], [6.479, 4.393, 12.816], [2.158, 0.436, 12.971], [2.161, 10.67, 13.624], [6.471, 10.837, 13.712], [8.618, 8.051, 14.127], [4.333, 8.047, 14.128], [4.27, 2.175, 14.261], [0.037, 2.172, 14.263], [0.003, 5.153, 14.51], [4.307, 5.152, 14.51], [0.003, 12.382, 14.543], [4.306, 12.39, 14.556], [6.478, 3.074, 15.535], [2.154, 3.121, 15.69], [6.476, 8.924, 15.644], [2.151, 8.923, 15.656], [6.48, 6.231, 15.672], [2.156, 6.232, 15.671], [6.481, 0.266, 15.797], [2.152, 0.215, 15.911], [8.59, 10.608, 16.452], [4.365, 10.607, 16.455], [4.359, 4.162, 16.861], [8.604, 4.161, 16.86], [-0.036, 0.9, 17.9], [-0.003, 7.422, 17.629], [4.348, 0.897, 17.894], [4.312, 7.421, 17.632], [6.474, 5.713, 18.398], [6.476, 12.342, 18.53], [2.152, 5.687, 18.376], [2.152, 12.371, 18.553], [6.478, 3.008, 18.654], [6.476, 9.617, 18.52], [2.155, 2.977, 18.622], [2.154, 9.654, 18.48], [-0.007, 5.137, 19.902], [-0.01, 11.538, 20.001], [4.308, 5.137, 19.908], [4.314, 11.538, 19.999], [8.634, 2.467, 20.172], [8.642, 8.865, 19.929], [4.316, 2.466, 20.169], [4.305, 8.863, 19.932], [6.479, 7.254, 20.662], [6.478, 0.76, 20.91], [2.149, 7.258, 20.619], [2.156, 0.768, 20.917]]}, "structure_relaxed_in_r2scan": {"lattice_angstrom": [[8.647, 0.0, 0.0], [0.0, 12.971, 0.0], [-0.014, 5.887, 37.063]], "species": ["Sc", "Sc", "Sc", "Sc", "Pt", "Pt", "Sc", "Sc", "Pt", "Pt", "Sc", "Sc", "Pt", "Pt", "Pt", "Pt", "Sc", "Sc", "Sc", "Sc", "Sc", "Sc", "Te", "Te", "Sc", "Sc", "Te", "Te", "Te", "Te", "Te", "Te", "Zn", "Zn", "Zn", "Zn", "Zn", "Zn", "Te", "Te", "Te", "Te", "Te", "Te", "Zn", "Zn", "Zn", "Zn", "Zn", "Zn", "Te", "Te", "Te", "Te", "Te", "Te", "Zn", "Zn", "Zn", "Zn", "Zn", "Zn", "Te", "Te", "Te", "Te", "Te", "Te", "Zn", "Zn", "Zn", "Zn", "Zn", "Zn", "Te", "Te", "Te", "Te", "Te", "Te", "Zn", "Zn", "Zn", "Zn", "Zn", "Zn", "Te", "Te", "Te", "Te", "Te", "Te", "Zn", "Zn", "Zn", "Zn", "Zn", "Zn", "Te", "Te", "Te", "Te", "Te", "Te", "Zn", "Zn", "Zn", "Zn", "Zn", "Zn", "Te", "Te", "Te", "Te", "Te", "Te", "Sc", "Sc", "Te", "Sc", "Sc", "Sc", "Sc", "Sc", "Sc", "Pt", "Pt", "Pt", "Pt", "Pt", "Pt", "Pt", "Pt", "Sc", "Sc", "Sc", "Sc", "Sc", "Sc", "Sc", "Sc", "Sc", "Sc", "Sc", "Sc", "Pt", "Pt", "Pt", "Pt", "Sc", "Sc", "Sc", "Sc", "Sc", "Sc", "Sc", "Sc", "Pt", "Pt", "Pt", "Pt", "Sc", "Sc", "Sc", "Sc"], "cartesian_positions_angstrom": [[6.492, 10.93, -15.234], [2.162, 10.95, -15.168], [6.487, 4.622, -14.948], [2.167, 4.626, -14.954], [8.65, 12.482, -14.488], [4.328, 12.468, -14.481], [0.02, 2.165, -14.476], [4.311, 2.154, -14.474], [4.33, 6.237, -14.158], [8.648, 6.234, -14.157], [4.328, 8.895, -14.051], [0.002, 8.891, -14.049], [6.488, 2.757, -13.064], [2.166, 2.795, -13.018], [6.489, 9.911, -12.813], [2.164, 9.871, -12.779], [6.488, -0.029, -12.799], [2.165, -0.008, -12.776], [6.488, 7.028, -12.589], [2.166, 7.001, -12.571], [4.359, 4.403, -12.204], [8.619, 4.405, -12.201], [8.643, 1.641, -11.476], [4.334, 1.642, -11.472], [4.334, 10.626, -11.139], [-0.006, 10.624, -11.138], [2.164, 4.874, -10.098], [6.488, 4.906, -10.065], [6.484, 8.652, -10.046], [2.162, 8.644, -10.043], [2.164, 12.418, -9.787], [6.488, 12.424, -9.788], [0.007, 4.376, -8.56], [4.322, 4.376, -8.56], [4.324, 8.624, -8.387], [-0.001, 8.624, -8.388], [4.325, 12.906, -8.288], [0.003, 12.906, -8.288], [4.324, 2.207, -6.971], [4.322, 6.469, -6.884], [4.324, 10.742, -6.799], [0.001, 2.207, -6.971], [0.002, 6.469, -6.884], [8.648, 10.741, -6.799], [6.486, 10.809, -5.35], [6.486, 2.162, -5.35], [6.486, 6.486, -5.35], [2.162, 10.809, -5.35], [2.162, 2.162, -5.35], [2.162, 6.486, -5.35], [6.486, 12.971, -3.822], [6.486, 4.324, -3.822], [6.486, 8.647, -3.822], [2.162, 12.971, -3.822], [2.162, 4.324, -3.822], [2.162, 8.647, -3.822], [0.0, 8.647, -2.293], [0.0, 0.0, -2.293], [0.0, 4.324, -2.293], [4.324, 8.647, -2.293], [4.324, 0.0, -2.293], [4.324, 4.324, -2.293], [0.0, 10.809, -0.764], [0.0, 2.162, -0.764], [0.0, 6.486, -0.764], [4.324, 10.809, -0.764], [4.324, 2.162, -0.764], [4.324, 6.486, -0.764], [2.162, 6.486, 0.764], [2.162, 10.809, 0.764], [2.162, 2.162, 0.764], [6.486, 6.486, 0.764], [6.486, 10.809, 0.764], [6.486, 2.162, 0.764], [2.162, 8.647, 2.293], [2.162, 12.971, 2.293], [2.162, 4.324, 2.293], [6.486, 8.647, 2.293], [6.486, 12.971, 2.293], [6.486, 4.324, 2.293], [4.324, 4.324, 3.822], [4.324, 8.647, 3.822], [4.324, 0.0, 3.822], [8.647, 4.324, 3.822], [8.647, 8.647, 3.822], [8.647, 0.0, 3.822], [4.324, 6.486, 5.35], [4.324, 10.809, 5.35], [4.324, 2.162, 5.35], [8.647, 6.486, 5.35], [8.647, 10.809, 5.35], [8.647, 2.162, 5.35], [6.485, 2.093, 6.885], [6.485, 6.543, 6.811], [6.485, 10.83, 6.891], [2.161, 2.093, 6.909], [2.161, 6.529, 6.847], [2.162, 10.842, 6.918], [6.481, 4.367, 8.254], [2.158, 4.35, 8.328], [6.483, 8.635, 8.369], [2.158, 8.639, 8.405], [6.483, 12.947, 8.491], [2.159, 12.962, 8.553], [8.608, 4.43, 9.764], [4.354, 4.427, 9.765], [4.338, 8.604, 9.899], [8.627, 8.608, 9.9], [4.351, 12.981, 10.115], [8.614, 12.982, 10.117], [4.489, 2.429, 11.427], [8.47, 2.432, 11.426], [-0.049, 6.432, 11.518], [4.36, 6.43, 11.519], [4.397, 10.621, 11.581], [8.56, 10.623, 11.587], [2.153, 4.703, 12.662], [6.477, 4.31, 12.828], [2.154, 0.514, 13.06], [2.158, 10.699, 13.551], [6.472, 10.889, 13.775], [8.608, 8.094, 14.15], [4.344, 8.092, 14.151], [4.233, 2.242, 14.366], [0.072, 2.242, 14.364], [0.023, 5.214, 14.407], [4.282, 5.214, 14.408], [-0.055, 12.41, 14.575], [4.359, 12.413, 14.584], [6.476, 3.15, 15.532], [2.152, 2.586, 16.18], [6.476, 8.91, 15.674], [2.152, 8.984, 15.608], [6.476, 6.216, 15.66], [2.152, 6.32, 15.605], [6.478, 0.36, 15.891], [2.149, -0.053, 15.999], [8.561, 10.575, 16.449], [4.39, 10.576, 16.452], [4.269, 4.224, 16.817], [8.682, 4.222, 16.815], [0.032, 0.908, 18.008], [-0.012, 7.438, 17.63], [4.272, 0.907, 18.002], [4.316, 7.437, 17.632], [6.475, 5.622, 18.32], [6.476, 12.354, 18.548], [2.152, 5.638, 18.28], [2.151, 12.285, 18.654], [6.475, 2.966, 18.648], [6.475, 9.622, 18.562], [2.153, 2.976, 18.797], [2.152, 9.639, 18.509], [-0.005, 5.146, 19.913], [-0.029, 11.474, 20.041], [4.309, 5.146, 19.917], [4.332, 11.475, 20.038], [8.617, 2.475, 20.337], [8.642, 8.797, 19.959], [4.334, 2.476, 20.336], [4.309, 8.797, 19.962], [6.476, 7.191, 20.608], [6.475, 0.691, 20.938], [2.151, 7.203, 20.574], [2.152, 0.664, 21.011]]}}], "notes_on_the_results": {"notes": ["in cells 1 and 2 the two interfaces together are rich in the semiconductor's anions, as the search could choose among a face's endings and add atoms; a real contact with fewer to draw on could have another barrier", "in 1 of its 2 cells the two crystals have mixed, so the interface isn't abrupt: the barrier there is that of the mixed layer found, and not of the contact's own crystal and face, and the interface energy includes the heat of that reaction, as far as this thin cell and short search let it go", "the search could add or remove atoms at the chemical potentials given, as if from a reservoir, and the interface energy includes what that gained; had the two crystals been their only source, with pure elements left over, the same cells would give 0.38 J/m², or less if those elements reacted in turn", "the calculated gap is 0.2 to 0.4 eV narrower than the measured one"]}, "run_times": ["structure search with the learned potential PET-MAD, 2 runs (122 to 165 atoms): 483 to 1,370 s each on 16 vCPUs (AMD EPYC, Intel Xeon).", "r²SCAN relaxation in our DFT code (122 atoms): 158 s on 16 vCPUs (Intel Xeon).", "r²SCAN single point in our DFT code (122 atoms): 549 s on 60 vCPUs (Intel Xeon).", "r²SCAN relaxation in our DFT code (165 atoms): 227 s on 60 vCPUs (Intel Xeon).", "r²SCAN single point in our DFT code (165 atoms): 126 s on 60 vCPUs (AMD EPYC)."]}